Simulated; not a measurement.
{"formula": "Sr2Pt4CuSn3", "space_group": "P-4m2", "property": "relaxed structure and formation energy", "method": {"name": "r²SCAN", "program": "our DFT code", "known_error": "On alloys and other crystals with few anions or none in our tests, it missed measured formation enthalpies by 0.05 eV per atom and volumes by 1.5% on average. Its competing phases and elements may have used any of our builds. Put on one zero, their energies agreed within 0.13 meV per atom in nine of ten, but about one magnetic run in fifty ended in another state."}, "notes": ["A learned potential took the relaxation's first steps, and DFT finished it. No distortion of lower symmetry was looked for, except any that an order of spins or orbitals brings, so the crystal may be unstable against one.", "The values with spin–orbit coupling rest on a further run, with no atom moved. All the others leave it out. In our tests on six compounds, our DFT code and VASP differed by 0.01 eV per atom on average in the coupling's effect on the formation energy.", "The hull is built from a list of measured and predicted phases of these elements, in the same method. Most of those were relaxed by a learned potential and then loosely by DFT, which in a few left the potential's cell as it was.", "In our tests the cohesive energies of 22 transition metals missed by 0.4 eV per atom on average, and a compound carries its elements' errors in proportion.", "The states at the Fermi level are averaged over about 0.1 eV.", "A label such as Pt1 counts that element's sites, in the structure's order.", "The formation energy is relative to fcc Sr (ferromagnetic in r²SCAN, unlike the real metal; the moments lower that metal by about 8 meV per Sr atom), fcc Pt, fcc Cu and grey Sn.", "Our list of phases has no other structure of this formula, so none was compared.", "r²SCAN puts grey tin, the reference for Sn, about 0.1 eV per atom too far below white tin, the metal (against the real difference in Mehl et al., arXiv:2010.07168). So a metal's formation energy can be about 0.1 eV too high for each Sn atom, as our fit to measured intermetallics also finds, with a wide scatter. That changes its energy above the hull only where elemental Sn is a competing phase."], "values": {"formation_energy_eV_per_atom": -0.745, "energy_above_hull_meV_per_atom": 44, "cohesive_energy_eV_per_atom": 4.74, "band_gap_eV": 0.0, "states_at_fermi_level_per_eV_per_atom": 0.46, "unenhanced_sommerfeld_coefficient_mJ_per_K2_per_mol_of_atoms": 1.09, "density_g_per_cm3": 10.32, "volume_Å3_per_atom": 22.13, "magnetic_order": "none", "formation_energy_with_spin_orbit_eV_per_atom": -0.713, "band_gap_with_spin_orbit_eV": 0.0, "states_at_fermi_level_with_spin_orbit_per_eV_per_atom": 0.48, "dimensions_of_bonding": 3, "is_polar": false, "nearest_neighbours_Å": {"Pt–Sn": 2.63, "Pt–Cu": 2.64, "Sr–Pt": 3.45}, "neighbours": {"Sr": "8 Pt (4 at 3.45 and 4 at 3.57 Å), 2 Cu at 3.46 Å and 6 Sn (2 at 3.46 and 4 at 3.49 Å) [1 more Sn at 4.14 Å]", "Pt1 and Pt2": "4 Sn at 2.66 Å, 4 Pt at 3.21 Å and 4 Sr at 3.57 Å", "Pt3": "3 Sn (1 at 2.63 and 2 at 2.64 Å), 2 Cu at 2.64 Å and 4 Sr at 3.45 Å", "Cu": "4 Pt at 2.64 Å, 4 Sn at 3.21 Å and 4 Sr at 3.46 Å [distorted cuboctahedron]", "Sn1": "4 Pt at 2.64 Å, 4 Cu at 3.21 Å and 4 Sr at 3.46 Å [distorted cuboctahedron]", "Sn2": "5 Pt (1 at 2.63 and 4 at 2.66 Å) and 4 Sr at 3.49 Å [1 more Sr at 4.14 Å]"}, "lowest_mixture_of_other_formulas": [{"formula": "SrPt2Sn2", "space_group": "P2_1/m", "share_of_atoms": 0.75, "formation_energy_eV_per_atom": -0.862, "structure_is_from": "OQMD"}, {"formula": "SrPt2", "space_group": "Fd-3m", "share_of_atoms": 0.15, "formation_energy_eV_per_atom": -0.946, "structure_is_from": "the Materials Project"}, {"formula": "Cu", "share_of_atoms": 0.1}], "energy_above_that_mixture_meV_per_atom": 44}, "structure": {"cell": {"a": 4.539, "c": 10.741}, "sites": [["Sr", "2g", 0, 0.5, 0.2563], ["Pt", "1a", 0, 0, 0], ["Pt", "1b", 0.5, 0.5, 0], ["Pt", "2g", 0, 0.5, 0.6256], ["Cu", "1c", 0.5, 0.5, 0.5], ["Sn", "1d", 0, 0, 0.5], ["Sn", "2g", 0, 0.5, 0.8706]], "relaxed_in": "r²SCAN", "before_relaxation": {"source": "a calculated one from the Alexandria database", "space_group": "P-4m2", "cell": {"a": 4.656, "c": 10.549}, "sites": [["Sr", "2g", 0, 0.5, 0.2546], ["Pt", "1a", 0, 0, 0], ["Pt", "1b", 0.5, 0.5, 0], ["Pt", "2g", 0, 0.5, 0.6231], ["Cu", "1c", 0.5, 0.5, 0.5], ["Sn", "1d", 0, 0, 0.5], ["Sn", "2g", 0, 0.5, 0.8733]]}}, "notes_on_the_results": {"notes": ["No lower state came from starting with parallel or opposed spins."]}, "run_times": {"relaxation_and_ground_state": ["The learned potential PET-MAD, first guess at the structure, which DFT may not use (10 atoms): 13 s on 4 vCPUs (AMD EPYC).", "Our DFT code, r²SCAN single point, 8 runs: from 14 s (10 atoms, 144 k-points, light settings) to 55 s (20 atoms, 72 k-points, spin-polarised, light settings) on 4 vCPUs (AMD EPYC), summing to 3.5 min.", "Our DFT code, r²SCAN single point, 2 runs (20 atoms, 72 k-points, spin-polarised, light settings): 26 to 30 s each on 16 vCPUs (AMD EPYC).", "Our DFT code, r²SCAN relaxation (10 atoms, 192 k-points, 6 steps): 16 s on 16 vCPUs (AMD EPYC).", "Our DFT code, r²SCAN single point with band energies (10 atoms, 196 k-points, bands at 121 k-points): 16 s on 16 vCPUs (AMD EPYC).", "Our DFT code, r²SCAN single point with density of states (10 atoms, 147 k-points, 1,176-point k-mesh for the density of states): 18 s on 16 vCPUs (AMD EPYC).", "Our DFT code, r²SCAN+SOC single point with density of states (10 atoms, 147 k-points, 1,176-point k-mesh for the density of states): 60 s on 16 vCPUs (AMD EPYC).", "Together these used 59 vCPU-minutes."]}}